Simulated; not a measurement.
{"formula": "PdS2O7", "space_group": "P2_1/c", "property": "band gap under pressure", "method": {"name": "r²SCAN, from cells of slightly less and more volume with the shape and atoms relaxed, at 0 K", "program": "dft", "known_error": "In our tests of r²SCAN on nine mostly stiff crystals without moments, the gap's dE/d ln V was on average 1.0 eV from the measured one and its dE/dP 7 meV per GPa, though a soft crystal's error per GPa can be many times that."}, "notes": ["The remaining notes are on the crystal's structure and ground state.", "A crystal with this formula and space group has been made, but this one began from another, predicted structure, and needn't have the same arrangement of atoms.", "In our tests on compounds of Rh, Ir, Pd, Pt or Au with oxygen or a halogen, the gap in r²SCAN was typically 30 to 50% narrower than HSE06's, which may itself be too wide."], "caution": "Some of these results are doubtful; see the notes after them.", "values": {"gap_slope_with_pressure_meV_per_GPa": -119, "gap_slope_with_log_volume_eV": 2.39, "least_direct_gap_slope_with_log_volume_eV": null, "hydrostatic_bulk_modulus_GPa": 20.0}, "structure": {"cell": {"a": 5.38, "b": 13.211, "c": 8.925, "beta": 123.01}, "sites": [["Pd", "4e", 0.1739, 0.1425, 0.327], ["S", "4e", 0.1755, 0.6906, 0.5845], ["S", "4e", 0.4262, 0.0311, 0.7017], ["O", "4e", 0.1124, 0.1753, 0.0845], ["O", "4e", 0.1422, 0.7448, 0.2058], ["O", "4e", 0.235, 0.1072, 0.5645], ["O", "4e", 0.2401, 0.5788, 0.6826], ["O", "4e", 0.3242, 0.0096, 0.8149], ["O", "4e", 0.4212, 0.7119, 0.5709], ["O", "4e", 0.4748, 0.5564, 0.1195]], "relaxed_in": "r²SCAN", "starting_structure": "a calculated one from the Open Quantum Materials Database"}, "ground_state": {"method": "r²SCAN", "program": "dft", "energy_above_hull_meV_per_atom": 39, "band_gap_eV": 1.23, "magnetic_order": "none"}, "notes_on_the_results": {"notes": ["With 2% less and more volume (steps of 0.02 in ln V), and the shape and atoms relaxed, the pressure changes by +0.44 and −0.36 GPa, which is a bulk modulus of 20.0 GPa. Each 1% of volume changes a by 0.77%, b by 0.24% and c by 0.37%, and the angles too.", "The r²SCAN gap changes by −44 meV when squeezed and by +51 meV when stretched, so dE/d ln V is 2.39 eV and dE/dP is −119.3 meV per GPa.", "The least direct gap changes by −42 meV when squeezed and by +52 meV when stretched. Those make no single slope. The squeezed side alone gives a dE/d ln V of 2.09 eV and the stretched side 2.60, and neither counts as a result.", "Its elastic constants didn't settle whether the structure is mechanically stable, and these results are for it with its symmetry kept.", "The remaining notes are on the crystal's structure and ground state.", "The crystal lies 39 meV per atom above another structure of this formula, one from the Materials Project in space group P2_1/c too but with its atoms arranged differently."]}, "run_times": {"this_property": ["r²SCAN relaxation in a fixed cell, 9 runs (40 atoms, 80 k-points): from 36 s (2 steps) to 2.2 min (7 steps) on 16 vCPUs, summing to 13 min.", "r²SCAN single point with band energies, 3 runs (40 atoms, 24 k-points): from 21 s to 30 s (both of those: bands at 29 k-points) on 16 vCPUs (Intel Xeon), summing to 77 s.", "Together these used 3.8 vCPU-hours."]}}